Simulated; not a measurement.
{"material": "monolayer WSSe (Se side down) on Co(10-10)", "family": "contacts to monolayer semiconductors", "design": {"channel": "Se-down-WSSe", "contact": "Co", "face": "(10-10)"}, "system": "monolayer WSSe (Se side down) on Co(10-10)", "channel": "WSSe (Se side down)", "contact": "Co", "contact_structure": "hcp", "contact_face": "(10-10)", "method": "One unstrained sheet on a slab of the contact, relaxed in r²SCAN+rVV10 by our DFT code, with 0.1 eV of Gaussian smearing, from a structure that the learned potential PET-MAD had chosen and relaxed. The free sheet's HSE06 band edges, with spin–orbit shifts from r²SCAN in VASP, are placed by the electrostatic potential at the sheet's innermost atoms. The values are the cells' weighted mean.", "check_against_measurements": {"summary": "Against published spectra of 18 monolayers on clean conductors (such as those of Bruix et al.), hole barriers were 0.20 eV off (root mean square, and 0.64 at worst), and the change from one channel to another 0.13 eV off, while three monolayer transistors' electron barriers (Xing et al. and Liu et al.) were 0.16 to 0.63 eV under the calculated ones. The change from one contact to another is much less sure: in those spectra it was 0.23 eV off, no better than predicting no change (0.20), and in devices, mostly of thicker flakes that were calculated as one sheet, it was 0.34 eV off against 0.42, a gain that rests on one laboratory's series, with only 5 of 14 large calculated changes measured at half their size or more. One more measured contact gave no result, as its relaxation didn't settle. A later comparison, with one spectrum each of MoSSe, WSSe, PtTe₂, phosphorene, arsenene and PbI₂ (such as that of Sakano et al.), was worse: their hole barriers were 0.38 eV off (0.73 for phosphorene), and a change of channel 0.41 eV, against 0.73 for predicting none. Beyond those, only the dichalcogenides of Mo and W, PtSe₂, InSe and GaSe were compared. The other properties, the metallic compounds and most of the other contacts weren't.", "properties": {"electron barrier": {"bar": "missed, with an error of 0.23 eV in a change of contact in spectra, against 0.20 for predicting no change, though it met the bar in devices and, over all the spectra, for a change of channel", "least_change_taken_as_resolved": "0.45 eV"}, "hole barrier": {"bar": "missed, with an error of 0.23 eV in a change of contact in spectra, against 0.20 for predicting no change, though it met the bar in devices and, over all the spectra, for a change of channel", "least_change_taken_as_resolved": "0.45 eV"}}, "failed": {"a barrier's change between two contacts, against spectra": "an error in a change of 0.23 eV, against a bar of 0.40 and 0.20 for predicting no change, though it beat that against devices"}}, "limits": "This is an ideal, clean and static contact to an undoped sheet, unlike a metal that is evaporated straight onto one. The free sheet's edges are moved rigidly, which leaves out the contact's screening of the gap and the mixing of their states. Barriers read from transistors can be far lower. Only pure Fe, Co and Ni have spin, and no charge density wave is looked for, though a contact's free top layer can relax into one. The sheet can shift one thin slab's work function by up to about 0.3 eV.", "notes": ["its edges are moved with the potential at its middle, so once carriers enter a band that lies on one side, the barriers can be off by about 0.3 eV"], "caution": "Some of these results are doubtful; see the notes after them.", "definitions": "The electron barrier is the sheet's conduction edge less the Fermi level, and the hole barrier the Fermi level less its valence edge. The spacing is between the two facing planes of atoms. The work of separation parts the two without letting either relax.", "free_sheet": {"structure": "Janus 2H", "lattice_A": [3.233, 3.233], "ionisation_energy_eV": 5.216, "electron_affinity_eV": 3.286}, "values": {"electron_barrier_eV": 0.85, "hole_barrier_eV": 1.08, "work_function_of_slab_underside_eV": 4.844, "vacuum_level_change_on_adding_sheet_eV": -0.008, "rigid_work_of_separation_J_per_m2": 0.928, "spacing_between_outer_planes_A": 2.314}, "cells": [{"contact_thickness": "8 planes", "contact_strains": [0.0224, -0.0025], "area_A2": 90.52, "weight": 0.5, "values": {"electron_barrier_eV": 0.849, "hole_barrier_eV": 1.081, "work_function_of_slab_underside_eV": 4.87, "vacuum_level_change_on_adding_sheet_eV": -0.035, "rigid_work_of_separation_J_per_m2": 0.923, "spacing_between_outer_planes_A": 2.316}, "largest_force_eV_per_A": 0.02, "structure_from_learned_potential": {"cell_A": [[-6.466, 0.0, 0.0], [-1.616, -13.999, 0.0], [0.0, 0.0, 26.037]], "symbols": ["W", "S", "Se", "W", "S", "Se", "W", "S", "Se", "W", "S", "Se", "W", "S", "Se", "W", "S", "Se", "W", "S", "Se", "W", "S", "Se", "W", "S", "Se", "W", "S", "Se", "Co", "Co", "Co", "Co", "Co", "Co", "Co", "Co", "Co", "Co", "Co", "Co", "Co", "Co", "Co", "Co", "Co", "Co", "Co", "Co", "Co", "Co", "Co", "Co", "Co", "Co", "Co", "Co", "Co", "Co", "Co", "Co", "Co", "Co", "Co", "Co", "Co", "Co", "Co", "Co", "Co", "Co", "Co", "Co", "Co", "Co", "Co", "Co", "Co", "Co", "Co", "Co", "Co", "Co", "Co", "Co", "Co", "Co", "Co", "Co", "Co", "Co", "Co", "Co", "Co", "Co", "Co", "Co", "Co", "Co", "Co", "Co"], "positions_A": [[-12.874, -24.237, 17.398], [-12.893, -22.343, 18.87], [-12.907, -22.404, 15.584], [-9.663, -24.263, 17.395], [-9.662, -22.355, 18.861], [-9.639, -22.427, 15.625], [-11.286, -21.446, 17.316], [-11.291, -19.615, 18.888], [-11.273, -19.557, 15.6], [-12.876, -18.622, 17.364], [-12.91, -16.816, 18.972], [-12.894, -16.681, 15.714], [-8.04, -21.441, 17.322], [-8.028, -19.594, 18.877], [-8.02, -19.53, 15.64], [-9.679, -18.658, 17.401], [-9.676, -16.826, 18.984], [-9.714, -16.769, 15.753], [-11.292, -15.832, 17.491], [-11.279, -13.976, 19.037], [-11.265, -13.981, 15.762], [-8.066, -15.856, 17.464], [-8.039, -13.988, 19.017], [-8.051, -13.971, 15.824], [-9.669, -13.045, 17.501], [-9.654, -11.137, 18.967], [-9.67, -11.238, 15.69], [-6.405, -13.048, 17.479], [-6.415, -11.135, 18.954], [-6.402, -11.218, 15.733], [-1.078, -9.314, 13.54], [-3.572, -12.385, 13.612], [-0.505, -4.661, 13.55], [-3.03, -7.791, 13.578], [-5.658, -10.974, 13.565], [0.004, 0.007, 13.565], [-2.425, -3.03, 13.584], [-5.05, -6.2, 13.55], [-4.519, -1.615, 13.608], [-1.371, -11.664, 12.995], [-2.252, -0.74, 13.021], [-0.812, -6.987, 12.988], [-3.342, -10.106, 13.014], [-5.828, -13.264, 13.013], [-0.251, -2.324, 12.995], [-2.784, -5.411, 13.134], [-5.287, -8.578, 13.112], [-4.73, -3.891, 13.002], [-6.556, -10.111, 11.604], [-2.604, -13.222, 11.604], [-6.017, -5.444, 11.604], [-2.066, -8.555, 11.604], [-4.58, -11.666, 11.604], [-5.478, -0.778, 11.604], [-1.527, -3.889, 11.604], [-4.041, -7.0, 11.604], [-3.502, -2.333, 11.604], [-6.825, -12.444, 10.989], [-1.257, -1.556, 10.989], [-6.286, -7.777, 10.989], [-2.335, -10.888, 10.989], [-4.85, -13.999, 10.989], [-5.748, -3.111, 10.989], [-1.796, -6.222, 10.989], [-4.311, -9.333, 10.989], [-3.772, -4.666, 10.989], [-5.568, -10.888, 9.544], [-1.616, -13.999, 9.544], [-5.029, -6.222, 9.544], [-1.078, -9.333, 9.544], [-3.592, -12.444, 9.544], [-4.49, -1.556, 9.544], [-0.539, -4.666, 9.544], [-3.053, -7.777, 9.544], [-2.515, -3.111, 9.544], [-5.837, -13.222, 8.946], [-0.269, -2.333, 8.946], [-5.298, -8.555, 8.946], [-1.347, -11.666, 8.946], [-2.245, -0.778, 8.946], [-4.76, -3.889, 8.946], [-0.808, -7.0, 8.946], [-3.323, -10.111, 8.946], [-2.784, -5.444, 8.946], [-4.58, -11.666, 7.485], [-5.478, -0.778, 7.485], [-4.041, -7.0, 7.485], [-6.556, -10.111, 7.485], [-2.604, -13.222, 7.485], [-3.502, -2.333, 7.485], [-6.017, -5.444, 7.485], [-2.066, -8.555, 7.485], [-1.527, -3.889, 7.485], [-4.85, -13.999, 7.0], [-5.748, -3.111, 7.0], [-4.311, -9.333, 7.0], [-6.825, -12.444, 7.0], [-1.257, -1.556, 7.0], [-3.772, -4.666, 7.0], [-6.286, -7.777, 7.0], [-2.335, -10.888, 7.0], [-1.796, -6.222, 7.0]]}, "structure_after_dft": {"cell_A": [[-6.466, 0.0, 0.0], [-1.616, -13.999, 0.0], [0.0, 0.0, 26.037]], "symbols": ["W", "S", "Se", "W", "S", "Se", "W", "S", "Se", "W", "S", "Se", "W", "S", "Se", "W", "S", "Se", "W", "S", "Se", "W", "S", "Se", "W", "S", "Se", "W", "S", "Se", "Co", "Co", "Co", "Co", "Co", "Co", "Co", "Co", "Co", "Co", "Co", "Co", "Co", "Co", "Co", "Co", "Co", "Co", "Co", "Co", "Co", "Co", "Co", "Co", "Co", "Co", "Co", "Co", "Co", "Co", "Co", "Co", "Co", "Co", "Co", "Co", "Co", "Co", "Co", "Co", "Co", "Co", "Co", "Co", "Co", "Co", "Co", "Co", "Co", "Co", "Co", "Co", "Co", "Co", "Co", "Co", "Co", "Co", "Co", "Co", "Co", "Co", "Co", "Co", "Co", "Co", "Co", "Co", "Co", "Co", "Co", "Co"], "positions_A": [[-12.877, -24.248, 17.663], [-12.887, -22.366, 19.164], [-12.887, -22.401, 15.902], [-9.654, -24.275, 17.656], [-9.651, -22.379, 19.141], [-9.632, -22.428, 15.909], [-11.282, -21.449, 17.618], [-11.299, -19.608, 19.178], [-11.285, -19.569, 15.913], [-12.891, -18.64, 17.644], [-12.913, -16.811, 19.217], [-12.902, -16.73, 15.963], [-8.027, -21.454, 17.618], [-8.044, -19.598, 19.157], [-8.053, -19.548, 15.911], [-9.692, -18.662, 17.669], [-9.679, -16.816, 19.222], [-9.709, -16.782, 15.98], [-11.295, -15.844, 17.72], [-11.286, -13.988, 19.259], [-11.283, -13.993, 15.994], [-8.063, -15.868, 17.697], [-8.046, -13.998, 19.23], [-8.056, -13.993, 16.011], [-9.677, -13.061, 17.721], [-9.652, -11.169, 19.211], [-9.662, -11.235, 15.963], [-6.412, -13.062, 17.708], [-6.415, -11.167, 19.2], [-6.399, -11.218, 15.965], [-1.119, -9.291, 13.625], [-3.613, -12.405, 13.673], [-0.473, -4.686, 13.621], [-3.076, -7.795, 13.593], [-5.663, -10.923, 13.645], [0.006, 0.004, 13.643], [-2.426, -3.085, 13.65], [-5.023, -6.22, 13.589], [-4.48, -1.59, 13.673], [-1.368, -11.682, 12.983], [-2.227, -0.769, 12.994], [-0.822, -6.987, 12.964], [-3.353, -10.126, 12.984], [-5.836, -13.242, 12.981], [-0.241, -2.326, 12.979], [-2.776, -5.42, 13.062], [-5.323, -8.574, 13.045], [-4.721, -3.872, 12.976], [-6.556, -10.111, 11.574], [-2.604, -13.222, 11.574], [-6.017, -5.444, 11.574], [-2.066, -8.555, 11.574], [-4.58, -11.666, 11.574], [-5.478, -0.778, 11.574], [-1.527, -3.889, 11.574], [-4.041, -7.0, 11.574], [-3.502, -2.333, 11.574], [-6.825, -12.444, 10.91], [-1.257, -1.556, 10.91], [-6.286, -7.777, 10.91], [-2.335, -10.888, 10.91], [-4.85, -13.999, 10.91], [-5.748, -3.111, 10.91], [-1.796, -6.222, 10.91], [-4.311, -9.333, 10.91], [-3.772, -4.666, 10.91], [-5.568, -10.888, 9.436], [-1.616, -13.999, 9.436], [-5.029, -6.222, 9.436], [-1.078, -9.333, 9.436], [-3.592, -12.444, 9.436], [-4.49, -1.556, 9.436], [-0.539, -4.666, 9.436], [-3.053, -7.777, 9.436], [-2.515, -3.111, 9.436], [-5.837, -13.222, 8.781], [-0.269, -2.333, 8.781], [-5.298, -8.555, 8.781], [-1.347, -11.666, 8.781], [-2.245, -0.778, 8.781], [-4.76, -3.889, 8.781], [-0.808, -7.0, 8.781], [-3.323, -10.111, 8.781], [-2.784, -5.444, 8.781], [-4.58, -11.666, 7.326], [-5.478, -0.778, 7.326], [-4.041, -7.0, 7.326], [-6.556, -10.111, 7.326], [-2.604, -13.222, 7.326], [-3.502, -2.333, 7.326], [-6.017, -5.444, 7.326], [-2.066, -8.555, 7.326], [-1.527, -3.889, 7.326], [-4.85, -13.999, 6.756], [-5.748, -3.111, 6.756], [-4.311, -9.333, 6.756], [-6.825, -12.444, 6.756], [-1.257, -1.556, 6.756], [-3.772, -4.666, 6.756], [-6.286, -7.777, 6.756], [-2.335, -10.888, 6.756], [-1.796, -6.222, 6.756]]}}, {"contact_thickness": "10 planes", "contact_strains": [0.0224, -0.0025], "area_A2": 90.52, "weight": 0.5, "values": {"electron_barrier_eV": 0.851, "hole_barrier_eV": 1.079, "work_function_of_slab_underside_eV": 4.819, "vacuum_level_change_on_adding_sheet_eV": 0.019, "rigid_work_of_separation_J_per_m2": 0.934, "spacing_between_outer_planes_A": 2.311}, "largest_force_eV_per_A": 0.024, "structure_from_learned_potential": {"cell_A": [[-6.466, 0.0, 0.0], [-1.616, -13.999, 0.0], [0.0, 0.0, 28.105]], "symbols": ["W", "S", "Se", "W", "S", "Se", "W", "S", "Se", "W", "S", "Se", "W", "S", "Se", "W", "S", "Se", "W", "S", "Se", "W", "S", "Se", "W", "S", "Se", "W", "S", "Se", "Co", "Co", "Co", "Co", "Co", "Co", "Co", "Co", "Co", "Co", "Co", "Co", "Co", "Co", "Co", "Co", "Co", "Co", "Co", "Co", "Co", "Co", "Co", "Co", "Co", "Co", "Co", "Co", "Co", "Co", "Co", "Co", "Co", "Co", "Co", "Co", "Co", "Co", "Co", "Co", "Co", "Co", "Co", "Co", "Co", "Co", "Co", "Co", "Co", "Co", "Co", "Co", "Co", "Co", "Co", "Co", "Co", "Co", "Co", "Co", "Co", "Co", "Co", "Co", "Co", "Co", "Co", "Co", "Co", "Co", "Co", "Co", "Co", "Co", "Co", "Co", "Co", "Co", "Co", "Co", "Co", "Co", "Co", "Co", "Co", "Co", "Co", "Co", "Co", "Co"], "positions_A": [[-12.875, -24.242, 19.466], [-12.894, -22.348, 20.939], [-12.907, -22.408, 17.653], [-9.664, -24.268, 19.463], [-9.663, -22.359, 20.93], [-9.64, -22.431, 17.694], [-11.287, -21.45, 19.385], [-11.292, -19.619, 20.957], [-11.275, -19.562, 17.669], [-12.877, -18.626, 19.432], [-12.912, -16.82, 21.04], [-12.895, -16.685, 17.782], [-8.04, -21.445, 19.391], [-8.03, -19.598, 20.946], [-8.021, -19.534, 17.708], [-9.68, -18.662, 19.469], [-9.677, -16.83, 21.052], [-9.714, -16.773, 17.82], [-11.293, -15.837, 19.559], [-11.28, -13.98, 21.105], [-11.266, -13.986, 17.831], [-8.067, -15.86, 19.532], [-8.039, -13.993, 21.085], [-8.052, -13.975, 17.89], [-9.67, -13.05, 19.569], [-9.656, -11.141, 21.035], [-9.671, -11.244, 17.76], [-6.406, -13.052, 19.546], [-6.415, -11.14, 21.022], [-6.402, -11.222, 17.801], [-1.076, -9.313, 15.608], [-3.568, -12.383, 15.677], [-0.507, -4.664, 15.618], [-3.031, -7.792, 15.645], [-5.657, -10.976, 15.632], [0.004, 0.006, 15.633], [-2.426, -3.031, 15.651], [-5.05, -6.202, 15.618], [-4.521, -1.618, 15.675], [-1.368, -11.665, 15.051], [-2.251, -0.742, 15.077], [-0.812, -6.988, 15.045], [-3.34, -10.105, 15.069], [-5.827, -13.264, 15.068], [-0.252, -2.325, 15.051], [-2.785, -5.414, 15.186], [-5.286, -8.579, 15.164], [-4.732, -3.893, 15.058], [-6.556, -10.111, 13.68], [-2.604, -13.222, 13.68], [-6.017, -5.444, 13.68], [-2.066, -8.555, 13.68], [-4.58, -11.666, 13.68], [-5.478, -0.778, 13.68], [-1.527, -3.889, 13.68], [-4.041, -7.0, 13.68], [-3.502, -2.333, 13.68], [-6.825, -12.444, 13.049], [-1.257, -1.556, 13.049], [-6.286, -7.777, 13.049], [-2.335, -10.888, 13.049], [-4.85, -13.999, 13.049], [-5.748, -3.111, 13.049], [-1.796, -6.222, 13.049], [-4.311, -9.333, 13.049], [-3.772, -4.666, 13.049], [-5.568, -10.888, 11.607], [-1.616, -13.999, 11.607], [-5.029, -6.222, 11.607], [-1.078, -9.333, 11.607], [-3.592, -12.444, 11.607], [-4.49, -1.556, 11.607], [-0.539, -4.666, 11.607], [-3.053, -7.777, 11.607], [-2.515, -3.111, 11.607], [-5.837, -13.222, 10.988], [-0.269, -2.333, 10.988], [-5.298, -8.555, 10.988], [-1.347, -11.666, 10.988], [-2.245, -0.778, 10.988], [-4.76, -3.889, 10.988], [-0.808, -7.0, 10.988], [-3.323, -10.111, 10.988], [-2.784, -5.444, 10.988], [-4.58, -11.666, 9.554], [-5.478, -0.778, 9.554], [-4.041, -7.0, 9.554], [-6.556, -10.111, 9.554], [-2.604, -13.222, 9.554], [-3.502, -2.333, 9.554], [-6.017, -5.444, 9.554], [-2.066, -8.555, 9.554], [-1.527, -3.889, 9.554], [-4.85, -13.999, 8.936], [-5.748, -3.111, 8.936], [-4.311, -9.333, 8.936], [-6.825, -12.444, 8.936], [-1.257, -1.556, 8.936], [-3.772, -4.666, 8.936], [-6.286, -7.777, 8.936], [-2.335, -10.888, 8.936], [-1.796, -6.222, 8.936], [-3.592, -12.444, 7.494], [-4.49, -1.556, 7.494], [-3.053, -7.777, 7.494], [-5.568, -10.888, 7.494], [-1.616, -13.999, 7.494], [-2.515, -3.111, 7.494], [-5.029, -6.222, 7.494], [-1.078, -9.333, 7.494], [-0.539, -4.666, 7.494], [-2.245, -0.778, 7.0], [-4.76, -3.889, 7.0], [-3.323, -10.111, 7.0], [-5.837, -13.222, 7.0], [-0.269, -2.333, 7.0], [-2.784, -5.444, 7.0], [-5.298, -8.555, 7.0], [-1.347, -11.666, 7.0], [-0.808, -7.0, 7.0]]}, "structure_after_dft": {"cell_A": [[-6.466, 0.0, 0.0], [-1.616, -13.999, 0.0], [0.0, 0.0, 28.105]], "symbols": ["W", "S", "Se", "W", "S", "Se", "W", "S", "Se", "W", "S", "Se", "W", "S", "Se", "W", "S", "Se", "W", "S", "Se", "W", "S", "Se", "W", "S", "Se", "W", "S", "Se", "Co", "Co", "Co", "Co", "Co", "Co", "Co", "Co", "Co", "Co", "Co", "Co", "Co", "Co", "Co", "Co", "Co", "Co", "Co", "Co", "Co", "Co", "Co", "Co", "Co", "Co", "Co", "Co", "Co", "Co", "Co", "Co", "Co", "Co", "Co", "Co", "Co", "Co", "Co", "Co", "Co", "Co", "Co", "Co", "Co", "Co", "Co", "Co", "Co", "Co", "Co", "Co", "Co", "Co", "Co", "Co", "Co", "Co", "Co", "Co", "Co", "Co", "Co", "Co", "Co", "Co", "Co", "Co", "Co", "Co", "Co", "Co", "Co", "Co", "Co", "Co", "Co", "Co", "Co", "Co", "Co", "Co", "Co", "Co", "Co", "Co", "Co", "Co", "Co", "Co"], "positions_A": [[-12.876, -24.252, 19.76], [-12.886, -22.37, 21.263], [-12.886, -22.404, 17.998], [-9.654, -24.28, 19.754], [-9.65, -22.383, 21.238], [-9.632, -22.432, 18.006], [-11.283, -21.452, 19.716], [-11.298, -19.612, 21.276], [-11.284, -19.575, 18.01], [-12.888, -18.644, 19.741], [-12.912, -16.815, 21.314], [-12.901, -16.735, 18.06], [-8.025, -21.459, 19.715], [-8.042, -19.603, 21.253], [-8.05, -19.554, 18.007], [-9.691, -18.667, 19.766], [-9.678, -16.82, 21.318], [-9.708, -16.788, 18.077], [-11.294, -15.848, 19.817], [-11.285, -13.992, 21.356], [-11.284, -13.997, 18.091], [-8.062, -15.872, 19.794], [-8.045, -14.002, 21.327], [-8.055, -13.997, 18.107], [-9.677, -13.065, 19.817], [-9.653, -11.174, 21.309], [-9.662, -11.24, 18.06], [-6.412, -13.066, 19.804], [-6.414, -11.17, 21.297], [-6.4, -11.221, 18.062], [-1.119, -9.292, 15.73], [-3.611, -12.403, 15.773], [-0.473, -4.684, 15.726], [-3.076, -7.793, 15.697], [-5.663, -10.924, 15.747], [0.006, 0.004, 15.742], [-2.426, -3.084, 15.752], [-5.025, -6.223, 15.695], [-4.481, -1.592, 15.774], [-1.368, -11.681, 15.082], [-2.226, -0.769, 15.097], [-0.822, -6.986, 15.067], [-3.353, -10.124, 15.087], [-5.837, -13.242, 15.082], [-0.241, -2.327, 15.078], [-2.776, -5.418, 15.166], [-5.324, -8.575, 15.147], [-4.719, -3.874, 15.08], [-6.556, -10.111, 13.674], [-2.604, -13.222, 13.674], [-6.017, -5.444, 13.674], [-2.066, -8.555, 13.674], [-4.58, -11.666, 13.674], [-5.478, -0.778, 13.674], [-1.527, -3.889, 13.674], [-4.041, -7.0, 13.674], [-3.502, -2.333, 13.674], [-6.825, -12.444, 13.004], [-1.257, -1.556, 13.004], [-6.286, -7.777, 13.004], [-2.335, -10.888, 13.004], [-4.85, -13.999, 13.004], [-5.748, -3.111, 13.004], [-1.796, -6.222, 13.004], [-4.311, -9.333, 13.004], [-3.772, -4.666, 13.004], [-5.568, -10.888, 11.542], [-1.616, -13.999, 11.542], [-5.029, -6.222, 11.542], [-1.078, -9.333, 11.542], [-3.592, -12.444, 11.542], [-4.49, -1.556, 11.542], [-0.539, -4.666, 11.542], [-3.053, -7.777, 11.542], [-2.515, -3.111, 11.542], [-5.837, -13.222, 10.89], [-0.269, -2.333, 10.89], [-5.298, -8.555, 10.89], [-1.347, -11.666, 10.89], [-2.245, -0.778, 10.89], [-4.76, -3.889, 10.89], [-0.808, -7.0, 10.89], [-3.323, -10.111, 10.89], [-2.784, -5.444, 10.89], [-4.58, -11.666, 9.42], [-5.478, -0.778, 9.42], [-4.041, -7.0, 9.42], [-6.556, -10.111, 9.42], [-2.604, -13.222, 9.42], [-3.502, -2.333, 9.42], [-6.017, -5.444, 9.42], [-2.066, -8.555, 9.42], [-1.527, -3.889, 9.42], [-4.85, -13.999, 8.766], [-5.748, -3.111, 8.766], [-4.311, -9.333, 8.766], [-6.825, -12.444, 8.766], [-1.257, -1.556, 8.766], [-3.772, -4.666, 8.766], [-6.286, -7.777, 8.766], [-2.335, -10.888, 8.766], [-1.796, -6.222, 8.766], [-3.592, -12.444, 7.308], [-4.49, -1.556, 7.308], [-3.053, -7.777, 7.308], [-5.568, -10.888, 7.308], [-1.616, -13.999, 7.308], [-2.515, -3.111, 7.308], [-5.029, -6.222, 7.308], [-1.078, -9.333, 7.308], [-0.539, -4.666, 7.308], [-2.245, -0.778, 6.742], [-4.76, -3.889, 6.742], [-3.323, -10.111, 6.742], [-5.837, -13.222, 6.742], [-0.269, -2.333, 6.742], [-2.784, -5.444, 6.742], [-5.298, -8.555, 6.742], [-1.347, -11.666, 6.742], [-0.808, -7.0, 6.742]]}}], "notes_on_the_results": {"notes": ["the sheet is polar, so its ionisation energy and affinity are those of the side that faces the contact; on the free sheet's far side the vacuum level differs from that side's by +0.71 eV, in r²SCAN", "some of the sheet's atoms lie about a bond's length from the contact's, so mixed states may lie in its gap"]}, "run_times": ["starting structure from the learned potential PET-MAD, 2 runs (102 to 120 atoms): 71 to 87 s each on 16 vCPUs (AMD EPYC, Intel Xeon).", "r²SCAN+rVV10 relaxation in our DFT code, 2 runs (102 to 120 atoms): 1,669 to 2,647 s each on 60 vCPUs (AMD EPYC).", "r²SCAN+rVV10 single point in our DFT code, 2 runs (102 to 120 atoms): 1,225 to 16,455 s each on 60 vCPUs (AMD EPYC, Intel Xeon).", "r²SCAN+rVV10 single points on the whole and its two parts in our DFT code, 2 runs (102 to 120 atoms): 790 to 3,111 s each on 60 vCPUs (AMD EPYC, Intel Xeon)."]}